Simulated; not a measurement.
{"formula": "LiScO2", "space_group": "I4_1/amd", "property": "infrared spectrum", "method": {"name": "r²SCAN, from the harmonic vibrations at Γ and the Born charges", "program": "dft", "known_error": "In our tests of r²SCAN on 200 measured infrared and Raman lines of 41 crystals, half of the frequencies were within 1.6% and nine in ten within 7%, soft ones worst, but no intensity was compared with a measurement."}, "notes": ["Only a few kinds of bond are examined in naming a mode's motion, so it may also stretch others.", "The lines are at their harmonic, transverse frequencies. Stability away from Γ wasn't calculated. Intensities are areas, averaged over directions and for a mole of the formula as it's written. A relative one has the largest as 100, and is null where symmetry forbids the line. Brackets give the direction of the field that is absorbed. Only the main shares of the kinetic energy are given.", "The remaining notes are on the crystal's structure and ground state.", "The gap in r²SCAN is typically 20 to 30% too narrow, by our tests."], "caution": "The crystal's structure or ground state is in some doubt; see the notes after the results.", "values": {"infrared_active_lines": 5, "strongest_line_cm-1": 310, "its_intensity_km_per_mol": 1461, "total_intensity_km_per_mol": 3818, "highest_polar_longitudinal_frequency_cm-1": 767, "lines": [{"frequency_cm-1": 150, "symmetry": "A2u (∥ c)", "relative_intensity": 31, "raman_active": false, "kinetic_energy": "Li 85%", "motion": "stretches Li–O"}, {"frequency_cm-1": 162, "symmetry": "B1g", "relative_intensity": null, "raman_active": true, "kinetic_energy": "Li 80%, O 16%", "motion": "stretches Li–O"}, {"frequency_cm-1": 236, "symmetry": "Eg", "relative_intensity": null, "raman_active": true, "kinetic_energy": "Sc 75%, O 20%"}, {"frequency_cm-1": 284, "symmetry": "Eg", "relative_intensity": null, "raman_active": true, "kinetic_energy": "O 80%", "motion": "stretches Li–O"}, {"frequency_cm-1": 310, "symmetry": "Eu (⊥ c)", "relative_intensity": 100, "raman_active": false, "kinetic_energy": "O 67%, Sc 19%", "motion": "stretches Li–O"}, {"frequency_cm-1": 362, "symmetry": "A2u (∥ c)", "relative_intensity": 46, "raman_active": false, "kinetic_energy": "O 47%, Sc 46%", "motion": "stretches Sc–O"}, {"frequency_cm-1": 370, "symmetry": "B1g", "relative_intensity": null, "raman_active": true, "kinetic_energy": "Sc 94%", "motion": "stretches Sc–O"}, {"frequency_cm-1": 382, "symmetry": "Eu (⊥ c)", "relative_intensity": 6, "raman_active": false, "kinetic_energy": "Li 67%, Sc 26%", "motion": "stretches Li–O"}, {"frequency_cm-1": 393, "symmetry": "Eg", "relative_intensity": null, "raman_active": true, "kinetic_energy": "Li 82%", "motion": "stretches Li–O"}, {"frequency_cm-1": 423, "symmetry": "A1g", "relative_intensity": null, "raman_active": true, "kinetic_energy": "O 100%", "motion": "stretches Sc–O"}, {"frequency_cm-1": 439, "symmetry": "B2u", "relative_intensity": null, "raman_active": false, "kinetic_energy": "O 100%", "motion": "stretches Sc–O"}, {"frequency_cm-1": 476, "symmetry": "Eu (⊥ c)", "relative_intensity": 79, "raman_active": false, "kinetic_energy": "O 87%", "motion": "stretches Sc–O"}, {"frequency_cm-1": 516, "symmetry": "B1g", "relative_intensity": null, "raman_active": true, "kinetic_energy": "O 79%, Li 19%"}, {"frequency_cm-1": 524, "symmetry": "Eg", "relative_intensity": null, "raman_active": true, "kinetic_energy": "O 94%", "motion": "stretches Sc–O"}]}, "structure": {"origin_choice": 2, "cell": {"a": 4.18, "c": 9.277}, "sites": [["Li", "4a", 0, 0.75, 0.125], ["Sc", "4b", 0, 0.25, 0.375], ["O", "8e", 0, 0.25, 0.1461]], "relaxed_in": "r²SCAN", "starting_structure": "a calculated one from the Materials Project"}, "ground_state": {"method": "r²SCAN", "program": "dft", "energy_above_hull_meV_per_atom": 0, "magnetic_order": "none"}, "notes_on_the_results": {"notes": ["By symmetry, the optical modes are A1g + 3B1g + 4Eg, seen in Raman spectra alone; 2A2u + 3Eu, seen in infrared spectra alone; and B2u, seen in neither.", "The Born charges, as means over directions and each element's atoms, are 1.06 for Li, 3.83 for Sc and −2.44 for O. A line's dipole needn't follow from the mean Born charges, since their principal values run from −3.41 to −1.59 for O.", "The remaining notes are on the crystal's structure and ground state.", "Learned potentials relaxed some other structures of this formula and put them higher, and DFT didn't calculate them, so one may still be lower."]}, "run_times": {"this_property": ["r²SCAN DFPT Γ-point phonons, permittivity and Born charges with their ground state (8 atoms, 128 k-points, further k-points of its own for the field's response): 22 s on 4 vCPUs (AMD EPYC)."]}}